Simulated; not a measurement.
{"series": "Crystals of In2 with 4 ligands bound by 1 C, 2 ligands bound by 1 N and 1 O to 2 metal atoms", "what_changes": "the ligands, or the crystal's form", "about": "These values are gathered from the members' own records, and the series may have further members that aren't given here. A pair of members is compared in the methods that have both. The methods disagree on it if two put it in opposite orders, each by more than any stated margin, and it's otherwise too close to tell if one is within that margin. Signs are counted likewise. A percentage is null where the mean size is within the margin. Agreement between methods doesn't show that they're right.", "quantities": [{"quantity": "the static energy of sublimation, in kJ/mol", "methods_and_checks": ["Plane-wave PAW DFT in VASP 6.6.1, at 520 eV, without spin–orbit coupling. rev-vdW-DF2 relaxed the crystal, with its cell and in its starting symmetry unless a mode at Γ proved clearly unstable, and the free molecule. r²SCAN-D4, r²SCAN+rVV10 and, in all but the dearest crystals, PBE0-D4 are single points on those structures. The compound is taken to stay this crystal and to evaporate whole: melting, other crystal forms, the loss of a ligand and decomposition weren't calculated, so a value doesn't show that it can be sublimed. In a check against measurements, rev-vdW-DF2 met our marks for enthalpies and temperatures, but missed our mark for changes between like compounds. They're mostly halides, carbonyls, cyclopentadienyls and β-diketonates, with no amide or alkoxide. Some vibrations, single points and gases' shapes were redone after its first scores. On 69 measured crystals the enthalpy's mean error was 13% in rev-vdW-DF2, 13% in r²SCAN-D4, 19% in r²SCAN+rVV10 and 11% in PBE0-D4, with biases of +8%, +3%, +17% and +3%. Part of that is the measurements', as two of one compound differ by 13% on average, in the 39 that have several. In rev-vdW-DF2 the change between 92 like pairs was off by 14 kJ/mol (81% of its mean size), with the right sign in 40 of the 53 changes of 10 kJ/mol or more. On 29, the kelvins at which a measured pressure is reached were off by 8%, 12%, 8% and 12%, in that order of methods, and the pressures by a mean 1.0, 1.6, 1.0 and 1.7 powers of ten. For the 16 metal-organics, hypothetical packings included, log10 of the calculated pressure over the measured one averaged +1.2, +1.9, +0.1 and +2.4, and 9 M(acac)3's entropies of sublimation were 12 to 20% too high, which r²SCAN+rVV10's high enthalpies offset. Hypothetical packings were off by 24% in 25 enthalpies and 15% in 6 temperatures, in rev-vdW-DF2. The worst temperature, ZrBr4's, was off by -44%."], "members": [{"member": "In2(C2H6NO)2(Me)4 (C2H6NO is CN(C)[O-]; Me is [CH3-]) in P2_1/c, hypothetical, packed as its analogue in COD 7013678", "note": "In is larger than Ga, and has few and small ligands here, so the real compound may well form bridges, and be far less volatile.", "rev-vdW-DF2": 108.5, "r²SCAN-D4": 101.6, "r²SCAN+rVV10": 114.7, "PBE0-D4": 100.9}, {"member": "In2(C2H6NO)2(Et)4 (C2H6NO is NCC[O-]; Et is C[CH2-]) in P2_1/c, hypothetical, packed as its analogue in COD 4067685", "rev-vdW-DF2": 126.1, "r²SCAN-D4": 119.8, "r²SCAN+rVV10": 133.2, "PBE0-D4": 117.3}, {"member": "In2(dmae)2(Me)4 (dmae is CN(C)CC[O-]; Me is [CH3-]) in Pccn, COD 4339026", "rev-vdW-DF2": 120.4, "r²SCAN-D4": 112.1, "r²SCAN+rVV10": 127.3, "PBE0-D4": 107.4}, {"member": "In2(dmap)2(Me)4 (dmap is CN(C)CC(C)[O-]; Me is [CH3-]) in P2_1/c, COD 4339027", "rev-vdW-DF2": 123.4, "r²SCAN-D4": 114.1, "r²SCAN+rVV10": 130.5, "PBE0-D4": 108.6}, {"member": "In2(C6H12NO)2(Me)4 (C6H12NO is CC([O-])=NC(C)(C)C; Me is [CH3-]) in C2/m, hypothetical, packed as its analogue in COD 4327514", "note": "One k-point may be too few for the crystal's vibrations (its gap is 4.4 eV, and their cell has forces of up to 0.04 eV/Å), so the entropy and its lowest modes are less sure.", "rev-vdW-DF2": 123.8, "r²SCAN-D4": 111.3, "r²SCAN+rVV10": 127.6, "PBE0-D4": 109.6}, {"member": "In2(C6H14NO)2(Me)4 (C6H14NO is CNCC(C)(C)C[O-]; Me is [CH3-]) in P2_1/c, hypothetical, packed as its analogue in COD 7004765", "rev-vdW-DF2": 137.5, "r²SCAN-D4": 128.3, "r²SCAN+rVV10": 146.7, "PBE0-D4": 121.2}, {"member": "In2(C7H8NO)2(Me)4 (C7H8NO is CC([O-])c1ccccn1; Me is [CH3-]) in P2/c, hypothetical, packed as its analogue in COD 1542285", "rev-vdW-DF2": 159.2, "r²SCAN-D4": 151.7, "r²SCAN+rVV10": 168.4, "PBE0-D4": 150.6}, {"member": "In2(C7H16NO2)2(Me)4 (C7H16NO2 is COCCNCC(C)(C)[O-]; Me is [CH3-]) in P-1, hypothetical, packed as its analogue in COD 4083481", "rev-vdW-DF2": 151.4, "r²SCAN-D4": 135.7, "r²SCAN+rVV10": 157.3, "PBE0-D4": 127.7}, {"member": "In2(C6H9F3NO)2(Me)4 (C6H9F3NO is CC(C)(C)N=C([O-])C(F)(F)F; Me is [CH3-]) in P2_1/c, hypothetical, packed as its analogue in COD 4327515", "rev-vdW-DF2": 126.2, "r²SCAN-D4": 112.2, "r²SCAN+rVV10": 135.4, "PBE0-D4": 106.6}, {"member": "In2(CH2SiMe3)4(dmae)2 (CH2SiMe3 is C[Si](C)(C)[CH2-]; dmae is CN(C)CC[O-]) in C2/c, COD 4064162", "rev-vdW-DF2": 167.6, "r²SCAN-D4": 146.7, "r²SCAN+rVV10": 167.2, "PBE0-D4": 144.3}, {"member": "In2(C7H10F6NO2)2(Me)4 (C7H10F6NO2 is COCCNCC([O-])(C(F)(F)F)C(F)(F)F; Me is [CH3-]) in P2_1/c, COD 4314280", "rev-vdW-DF2": 167.6, "r²SCAN-D4": 151.7, "r²SCAN+rVV10": 184.5, "PBE0-D4": 138.1}], "agreement": {"margin": 2.0, "all methods": {"on_each_member's_sign": {"agree": 11, "disagree": 0}, "on_each_pair's_order": {"agree": 45, "disagree": 5, "too_close_to_tell": 5}}, "r²SCAN-D4 against rev-vdW-DF2": {"on_each_member's_sign": {"agree": 11, "disagree": 0}, "on_each_pair's_order": {"agree": 45, "disagree": 1, "too_close_to_tell": 9}, "mean_difference": -11.5, "mean_absolute_difference_as_percent_of_the_mean_size": 8.4, "mean_absolute_difference_in_changes_between_members_as_percent_of_their_mean_size": 22.5}, "r²SCAN+rVV10 against rev-vdW-DF2": {"on_each_member's_sign": {"agree": 11, "disagree": 0}, "on_each_pair's_order": {"agree": 50, "disagree": 0, "too_close_to_tell": 5}, "mean_difference": 7.37, "mean_absolute_difference_as_percent_of_the_mean_size": 5.4, "mean_absolute_difference_in_changes_between_members_as_percent_of_their_mean_size": 18.9}, "PBE0-D4 against rev-vdW-DF2": {"on_each_member's_sign": {"agree": 11, "disagree": 0}, "on_each_pair's_order": {"agree": 46, "disagree": 3, "too_close_to_tell": 6}, "mean_difference": -16.3, "mean_absolute_difference_as_percent_of_the_mean_size": 11.9, "mean_absolute_difference_in_changes_between_members_as_percent_of_their_mean_size": 34.7}}}, {"quantity": "the temperature at which the crystal's vapour pressure is 133 Pa, in K", "methods_and_checks": ["Plane-wave PAW DFT in VASP 6.6.1, at 520 eV, without spin–orbit coupling. rev-vdW-DF2 relaxed the crystal, with its cell and in its starting symmetry unless a mode at Γ proved clearly unstable, and the free molecule. r²SCAN-D4, r²SCAN+rVV10 and, in all but the dearest crystals, PBE0-D4 are single points on those structures. The compound is taken to stay this crystal and to evaporate whole: melting, other crystal forms, the loss of a ligand and decomposition weren't calculated, so a value doesn't show that it can be sublimed. Every method shares rev-vdW-DF2's harmonic vibrations. The crystal has no thermal expansion or disorder, which overstates the entropy of sublimation and the pressure. The gas is ideal, with one conformer and any mirror image. Above its melting point the real pressure is the liquid's, which is lower. In a check against measurements, rev-vdW-DF2 met our marks for enthalpies and temperatures, but missed our mark for changes between like compounds. They're mostly halides, carbonyls, cyclopentadienyls and β-diketonates, with no amide or alkoxide. Some vibrations, single points and gases' shapes were redone after its first scores. On 69 measured crystals the enthalpy's mean error was 13% in rev-vdW-DF2, 13% in r²SCAN-D4, 19% in r²SCAN+rVV10 and 11% in PBE0-D4, with biases of +8%, +3%, +17% and +3%. Part of that is the measurements', as two of one compound differ by 13% on average, in the 39 that have several. In rev-vdW-DF2 the change between 92 like pairs was off by 14 kJ/mol (81% of its mean size), with the right sign in 40 of the 53 changes of 10 kJ/mol or more. On 29, the kelvins at which a measured pressure is reached were off by 8%, 12%, 8% and 12%, in that order of methods, and the pressures by a mean 1.0, 1.6, 1.0 and 1.7 powers of ten. For the 16 metal-organics, hypothetical packings included, log10 of the calculated pressure over the measured one averaged +1.2, +1.9, +0.1 and +2.4, and 9 M(acac)3's entropies of sublimation were 12 to 20% too high, which r²SCAN+rVV10's high enthalpies offset. Hypothetical packings were off by 24% in 25 enthalpies and 15% in 6 temperatures, in rev-vdW-DF2. The worst temperature, ZrBr4's, was off by -44%."], "members": [{"member": "In2(C2H6NO)2(Me)4 (C2H6NO is CN(C)[O-]; Me is [CH3-]) in P2_1/c, hypothetical, packed as its analogue in COD 7013678", "note": "In is larger than Ga, and has few and small ligands here, so the real compound may well form bridges, and be far less volatile.", "rev-vdW-DF2": 362.0, "r²SCAN-D4": 338.0, "r²SCAN+rVV10": 384.0, "PBE0-D4": 336.0}, {"member": "In2(C2H6NO)2(Et)4 (C2H6NO is NCC[O-]; Et is C[CH2-]) in P2_1/c, hypothetical, packed as its analogue in COD 4067685", "rev-vdW-DF2": 408.0, "r²SCAN-D4": 387.0, "r²SCAN+rVV10": 432.0, "PBE0-D4": 379.0}, {"member": "In2(dmae)2(Me)4 (dmae is CN(C)CC[O-]; Me is [CH3-]) in Pccn, COD 4339026", "rev-vdW-DF2": 382.0, "r²SCAN-D4": 354.0, "r²SCAN+rVV10": 405.0, "PBE0-D4": 339.0}, {"member": "In2(C6H12NO)2(Me)4 (C6H12NO is CC([O-])=NC(C)(C)C; Me is [CH3-]) in C2/m, hypothetical, packed as its analogue in COD 4327514", "note": "One k-point may be too few for the crystal's vibrations (its gap is 4.4 eV, and their cell has forces of up to 0.04 eV/Å), so the entropy and its lowest modes are less sure.", "rev-vdW-DF2": 350.0, "r²SCAN-D4": 334.0, "r²SCAN+rVV10": 380.0, "PBE0-D4": 327.0}, {"member": "In2(C7H10F6NO2)2(Me)4 (C7H10F6NO2 is COCCNCC([O-])(C(F)(F)F)C(F)(F)F; Me is [CH3-]) in P2_1/c, COD 4314280", "rev-vdW-DF2": 427.0, "r²SCAN-D4": 412.0, "r²SCAN+rVV10": 482.0, "PBE0-D4": 377.0}], "agreement": {"margin": 5.0, "all methods": {"on_each_member's_sign": {"agree": 5, "disagree": 0}, "on_each_pair's_order": {"agree": 7, "disagree": 0, "too_close_to_tell": 3}}, "r²SCAN-D4 against rev-vdW-DF2": {"on_each_member's_sign": {"agree": 5, "disagree": 0}, "on_each_pair's_order": {"agree": 9, "disagree": 0, "too_close_to_tell": 1}, "mean_difference": -20.8, "mean_absolute_difference_as_percent_of_the_mean_size": 5.4, "mean_absolute_difference_in_changes_between_members_as_percent_of_their_mean_size": 17.0}, "r²SCAN+rVV10 against rev-vdW-DF2": {"on_each_member's_sign": {"agree": 5, "disagree": 0}, "on_each_pair's_order": {"agree": 9, "disagree": 0, "too_close_to_tell": 1}, "mean_difference": 30.8, "mean_absolute_difference_as_percent_of_the_mean_size": 8.0, "mean_absolute_difference_in_changes_between_members_as_percent_of_their_mean_size": 36.5}, "PBE0-D4 against rev-vdW-DF2": {"on_each_member's_sign": {"agree": 5, "disagree": 0}, "on_each_pair's_order": {"agree": 8, "disagree": 0, "too_close_to_tell": 2}, "mean_difference": -34.2, "mean_absolute_difference_as_percent_of_the_mean_size": 8.9, "mean_absolute_difference_in_changes_between_members_as_percent_of_their_mean_size": 35.5}}}]}